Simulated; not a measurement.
{"formula": "TiRu3O8", "space_group": "Immm", "property": "dilute substitutional solute", "of": {"solute": "Ag"}, "method": {"name": "r²SCAN supercell, relaxed in a fixed cell and corrected for its strain", "program": "dft", "known_error": "In pure non-magnetic metals, plain r²SCAN missed 22 measured heats of solution by 0.13 eV on average and up to 0.5, 32 changes of volume by 0.6 Å³ and up to 3.8, with transition metals' the worst, and 18 bindings with a vacancy by 0.07 eV and up to 0.2, and all three heats at saturation were 0.3 to 0.7 eV too high; no compound was checked; no magnet was checked in this functional."}, "notes": ["One atom of Ag took the place of one of Ti or Ru or O in an antiferromagnetic supercell of 96 atoms that repeats every 11.0 Å, and the atoms were relaxed in the fixed cell. Each of six unlike sites was calculated.", "No site between the atoms was calculated. Each relaxation kept its starting symmetry, so a lower form with less would have been missed. Zero-point motion and the entropy of vibrations are left out.", "An element's sites are numbered in the order in which the structure lists them.", "The remaining notes are on the crystal's structure and ground state.", "Without a U, r²SCAN can turn an insulating oxide or halide with moments into a metal.", "r²SCAN can give a metal moments that are too large, or that the real one lacks, and can choose the wrong order."], "caution": "The crystal's structure or ground state is in some doubt; see the notes after the results.", "structure": {"cell": {"a": 5.901, "b": 6.562, "c": 6.548}, "sites": [["Ti", "2a", 0, 0, 0], ["Ru", "2b", 0, 0.5, 0.5], ["Ru", "4f", 0.2579, 0.5, 0], ["O", "4g", 0, 0.3082, 0], ["O", "4h", 0, 0.2101, 0.5], ["O", "8m", 0.2402, 0, 0.2002]], "relaxed_in": "r²SCAN", "starting_structure": "an ordered model of a disordered alloy, made by putting other elements into a structure from the Materials Project or the Crystallography Open Database and relaxing it with the learned potential PET-OMat"}, "values": {"replaces": "Ti", "heat_of_solution_from_its_element_eV": 1.93, "chemical_potential_of_the_replaced_atom_for_that_heat_from_its_element_eV": -7.78, "heat_of_solution_at_saturation_eV": 1.93, "change_of_volume_Å3_per_solute_atom": 6.2, "solute_moment_μB": 0.3}, "ground_state": {"method": "r²SCAN", "program": "dft", "energy_above_hull_meV_per_atom": 43, "magnetic_order": "antiferromagnetic", "kind_of_order_is_decided_in_this_method": false}, "notes_on_the_results": {"notes": ["Its heat of solution on Ti is 1.93 eV, counted from fcc Ag (space group Fm-3m). That is for the growth of the host that favours the solute most, with a chemical potential, counted from the element at 0 K, of −7.78 eV for Ti, in equilibrium with O₂ gas at 1000 K and 1 bar and solid RuO₂ from the Materials Project. It would be 1.98 eV on Ru2, 2.22 eV on Ru1, 4.56 eV on O1, 5.50 eV on O3 and 5.67 eV on O2, in the growth that favours each. So those differences aren't site preferences. In a growth in which the host is poorest in Ti, the Ag prefers the site of Ti to that of Ru2 by 0.06 eV. In a growth in which the host is poorest in Ru, the Ag prefers the site of Ti to that of Ru2 by 0.06 eV. In a growth in which the host is poorest in O, the Ag prefers the site of Ti to that of Ru2 by 0.06 eV. None of the compounds of Ag that were calculated would form first in that growth, so the heat at saturation is the same. The higher that is, the less dissolves. The host lies 43 meV per atom above its competing phases, which set the chemical potentials. Its own atoms' are on average that much higher, and one element's may be several times that, which would shift the heats.", "Relaxing moves the nearest atoms: 6 O by 0.17 Å outwards on average. By the cell's stress and the host's bulk modulus, each atom of Ag would swell the crystal by 6.2 Å³, or 59% of a mean atom's volume. For the fixed cell's strain, 0.02 eV has been taken off its energy there. The Ag has a moment of 0.26 μB. A real solute's may fluctuate or be screened, which this calculation can't show, and its size and heat depend on it. The cell has a net moment of 1.34 μB, along the solute's.", "With the Ag on O1, a check fails. It changes the moments of atoms over 5.1 Å away by up to 0.4 μB, so the supercell has left the crystal's magnetic state. That bears on no value, but does on any figure above for that site or pair.", "The remaining notes are on the crystal's structure and ground state.", "The magnetic order is undecided, since the lowest states are too close to rank with confidence.", "The ground state leaves out spin–orbit coupling, which is strong on Ru, and can change or remove the moments, and with them the order and any gap."]}, "run_times": {"this_property": ["Choice of a supercell: 2 s on 16 vCPUs (AMD EPYC).", "r²SCAN single point, 17 runs (spin-polarised): from 30 s (24 atoms, 768 k-points) to 6.3 min (96 atoms, 192 k-points) on 16 vCPUs (AMD EPYC), summing to 30 min.", "r²SCAN single point, 4 runs (96 atoms, 192 k-points, spin-polarised): 5.0 to 13 min each on 32 vCPUs (AMD EPYC), summing to 31 min.", "r²SCAN relaxation in a fixed cell, 12 runs (96 atoms, 16 k-points, spin-polarised): from 76 s (5 steps) to 6.3 min (12 steps) on 16 vCPUs (AMD EPYC), summing to 36 min.", "Together these used 34 vCPU-hours.", "Its runs, timed or not, include those on the perfect crystal, but not any shared ones behind its elements' energies and its competing phases."]}}